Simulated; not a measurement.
{"formula": "Ca3ZnAl3Si2", "space_group": "P-62m", "property": "orbital make-up of the electronic states", "method": {"name": "r²SCAN, with Löwdin's projections of the states", "program": "our DFT code", "known_error": "In our tests on 61 crystals, our DFT code and VASP agreed within 0.05 eV on a centre and 1 point on a share nine times in ten, but another choice of orbitals often changes a share by 10 to 60% of itself, and typically moves a centre by 0.1 eV, or by 0.3 for an early metal's d and 0.7 for a metal's p."}, "notes": ["Our DFT code projects the states on free atoms' orbitals, made orthogonal by Löwdin's method, and our own script averages over energy, so counts and shares are approximate.", "A shell's centre is the mean energy of the middle 80% of its filled states, over all its element's atoms, and its marks are the means around their 10% and 90% points. Its count includes its share of the bonds, so a formally empty shell has one too.", "In our tests against measurement (in arXiv:1505.05245 and arXiv:2007.11150), r²SCAN put the d states of Zn and Cd 1.6 to 3.2 eV too high.", "Energies are from the Fermi level, and states are counted down to −17 eV. A shell may have gaps between its marks, so its centre is a mean and needn't be a level. Weight in a distant band can pull a mark far out, and the centre too.", "Densities of states are of both spins, and are converged to about 5%, except beside narrow peaks and in dips. Those at the Fermi level are averaged over about 0.1 eV, so beside a steep edge they take in its tail.", "The rest of the states lies in shells that aren't named, such as most elements' outer s, or in no orbital, as between the atoms. Most metals' empty p shells aren't projected on, so their neighbours' counts and shares take in part of that weight.", "The empty d shell of Ca is projected on for the shares, and not for the counts.", "The d shell of Ca is wide enough to take in part of the neighbours' states, so its weight at the Fermi level can be too high."], "structure": {"cell": {"a": 6.954, "c": 4.38}, "sites": [["Ca", "3f", 0.4193, 0, 0], ["Zn", "1a", 0, 0, 0], ["Al", "3g", 0.7565, 0, 0.5], ["Si", "2d", "1/3", "2/3", 0.5]], "relaxed_in": "r²SCAN", "starting_structure": "a calculated one from the Alexandria database"}, "values": {"filled_shells": {"Zn 3d": {"electrons_per_atom": 9.9, "centre_eV": -7.82, "lower_mark_eV": -8.0, "upper_mark_eV": -7.7}, "Al 3p": {"electrons_per_atom": 2.6, "centre_eV": -3.33, "lower_mark_eV": -7.8, "upper_mark_eV": -1.0}, "Si 3p": {"electrons_per_atom": 3.6, "centre_eV": -2.57, "lower_mark_eV": -5.2, "upper_mark_eV": -1.1}}, "states_at_the_fermi_level_per_eV_per_atom": 0.32, "mean_states_per_eV_per_atom_in_ranges_from_the_fermi_level": {"−1.5 to 0 eV": 0.34, "−0.3 to 0 eV": 0.24, "0 to 0.3 eV": 0.42, "0 to 1.5 eV": 0.35}, "shares_at_the_fermi_level_percent": {"Al 3p": 32, "Ca 3d": 31, "Si 3p": 15, "Zn 3d": 1, "the rest": 21}, "states_at_the_fermi_level_per_eV_per_atom_of_its_element": {"Ca 3d": 0.3, "Zn 3d": 0.023, "Al 3p": 0.31, "Si 3p": 0.22}}, "ground_state": {"method": "r²SCAN", "program": "our DFT code", "energy_above_hull_meV_per_atom": 16, "magnetic_order": "none"}, "notes_on_the_results": {"notes": ["Within 1.5 eV of the Fermi level the density of states, per eV and atom and averaged over about 0.1 eV, is highest (0.79) at −1.40 eV. Within 1.5 eV of the Fermi level it is lowest (0.18) at −0.75 eV."]}, "run_times": {"this_property": ["Our DFT code, r²SCAN single point with density of states, 2 runs (9 atoms, 288 k-points, 1,815-point k-mesh for the density of states): 14 to 17 s each on 16 vCPUs (AMD EPYC).", "Of these, the runs added for the analysis of the shells (methods run: r²SCAN) used 3.7 vCPU-minutes.", "Of these, the runs added for the analysis of the Fermi level (methods run: r²SCAN) used 4.5 vCPU-minutes.", "A calculation may also rest on runs that weren't added for it."]}}